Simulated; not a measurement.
{"formula": "Mg2WO5", "space_group": "Cmcm", "property": "electronic permittivity and Born charges", "method": {"name": "HSE06 perturbation theory, with the ions held, on the structure from r²SCAN", "program": "dft", "known_error": "In our tests of HSE06 on 19 crystals without moments, the electronic permittivity was typically 2% from the measured one, and at worst 35% too low."}, "notes": ["Those differ slightly, which adds to the error of any difference between the runs, and can by itself fail a check.", "The indices and the reflectance, at normal incidence, hold well below the gap and above the vibrations, and the polarisability is by Clausius and Mossotti's relation. A single permittivity is a mean over directions, and the single index and the reflectance follow from the mean electronic permittivity. The principal indices are listed lowest first, and the birefringence is their spread.", "Tensors have x along a and y in the plane of a and b, and a Born tensor is that of the atom at its site's listed position, with a row for each direction of the field. An element's sites are numbered in the structure's order.", "The structure's stability wasn't tested in HSE06.", "The values leave out spin–orbit coupling.", "The remaining notes are on the crystal's structure and ground state.", "The gap in r²SCAN is typically 20 to 30% too narrow, by our tests."], "caution": "Some of these results are doubtful; see the notes after them.", "structure": {"cell": {"a": 3.804, "b": 10.061, "c": 10.006}, "sites": [["Mg", "8f", 0, 0.1426, 0.0576], ["W", "4c", 0, 0.8223, 0.25], ["O", "4c", 0, 0.2838, 0.25], ["O", "8f", 0, 0.0446, 0.6243], ["O", "8f", 0, 0.2995, 0.5947]], "relaxed_in": "r²SCAN", "starting_structure": "a calculated one from the Alexandria database"}, "values": {"electronic_permittivity": 3.64, "refractive_index": 1.91, "principal_refractive_indices": [1.84, 1.935, 1.946], "birefringence": 0.106, "reflectance_below_the_gap": 0.097, "electronic_polarisability_Å3_per_formula_unit": 10.7, "electronic_permittivity_tensor": [[3.79, 0, 0], [0, 3.39, 0], [0, 0, 3.75]], "born_charges_e": [{"site": "Mg", "mean": 2.2, "tensor": [[1.87, 0, 0], [0, 2.13, -0.12], [0, -0.16, 2.61]]}, {"site": "W", "mean": 7.13, "tensor": [[8.59, 0, 0], [0, 5.92, 0], [0, 0, 6.9]]}, {"site": "O1", "mean": -2.79, "tensor": [[-6.17, 0, 0], [0, -1.05, 0], [0, 0, -1.16]]}, {"site": "O2", "mean": -2.1, "tensor": [[-1.09, 0, 0], [0, -2.6, -1.22], [0, -1.11, -2.62]]}, {"site": "O3", "mean": -2.27, "tensor": [[-1.99, 0, 0], [0, -1.97, 1.07], [0, 0.68, -2.86]]}]}, "ground_state": {"method": "r²SCAN", "program": "dft", "energy_above_hull_meV_per_atom": 74, "magnetic_order": "none"}, "notes_on_the_results": {"notes": ["The field's k-mesh was a little too coarse. So HSE06's response is corrected by two thirds of the change that r²SCAN shows from that mesh to a converged one, since HSE06's electronic permittivity changed by about that share in our tests. Uncorrected, the mean electronic permittivity is 3.58."]}, "run_times": {"this_property": ["HSE06 single point (16 atoms, 12 k-points): 12 s on 16 vCPUs (AMD EPYC).", "HSE06 DFPT permittivity and Born charges with their ground state (16 atoms, 12 k-points): 4.2 min on 16 vCPUs (AMD EPYC).", "r²SCAN DFPT permittivity and Born charges with their ground state (16 atoms, 12 k-points): 79 s on 4 vCPUs (AMD EPYC).", "r²SCAN DFPT permittivity and Born charges with their ground state (16 atoms, 48 k-points, further k-points of its own for the field's response): 13 s on 16 vCPUs (AMD EPYC).", "Together these used 79 vCPU-minutes."]}}